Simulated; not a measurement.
{"formula": "Na4RuH6", "space_group": "R-3c", "property": "lattice thermal conductivity", "of": {"temperature_K": 600}, "method": {"name": "the phonons' Boltzmann equation with three-phonon, four-phonon and isotope scattering, and wave-like tunnelling between branches, on forces from r²SCAN", "program": "The DFT code, phono3py 4.13 and FourPhonon 1.3, with our own scripts for the force constants", "known_error": "In our tests near 300 K, some in PBEsol, crystals that were too anharmonic for this method or had imaginary modes came out at 0.3 to 4 times the measured value."}, "notes": ["The crystal is taken as perfectly ordered, and any mixing of its elements on one kind of site, as in a solid solution, would usually lower the conductivity, and greatly if their masses differ widely.", "An element's sites are numbered in the order in which the structure lists them.", "Wavevectors q are in the reciprocal axes of the conventional cell.", "The remaining notes are on the crystal's structure and ground state.", "The gap in r²SCAN is typically 20 to 30% too narrow, by our tests."], "caution": "Some of these results are doubtful; see the notes after them.", "values": {"conductivity_W_per_m_K": null}, "structure": {"cell": {"a": 9.044, "c": 11.267}, "sites": [["Na", "6a", 0, 0, 0.25], ["Na", "18e", 0.3803, 0, 0.25], ["Ru", "6b", 0, 0, 0], ["H", "36f", 0.0307, 0.1705, 0.4115]], "relaxed_in": "r²SCAN", "starting_structure": "a calculated one from the Materials Project"}, "ground_state": {"method": "r²SCAN", "program": "dft", "energy_above_hull_meV_per_atom": 0, "magnetic_order": "none"}, "notes_on_the_results": {"notes": ["The conductivity isn't settled, since in displacements as large as thermal motion's at 600 K the cubic forces are 31.7% of the harmonic ones, and we trust force constants of the lattice at rest only up to 30%. The fitted force constants give no imaginary phonon.", "The calculation gives its phonons a mean width of 17.9% of their frequencies, counting none as over 100%, which is too wide for the method, whose limit is 8%. That width may be the method's error, since the crystal has stiff bonds, with phonons up to 1668 cm⁻¹, and where such bonds swing, as in a molecular ion, this method can overstate four-phonon scattering. Without four-phonon scattering, whose calculated rates are unsure once they are so high, the mean width would be 4.6%. The solution itself came to 1.73 W/(m K), as a mean over directions. That and the figures below may be far off, and count as no values. In our tests, crystals that were too anharmonic mostly came out at 0.4 to 0.9 times their measured conductivities, but CuI at 4 times. The force constants were fitted to the forces in 64 randomly displaced supercells, with Born charges found by perturbation theory with r²SCAN.", "By direction, the solution came to 1.63 W/(m K) in the plane of a and b, and 1.92 along c.", "The heat capacity is 2.73 MJ/(m³ K). In displacements as large as classical thermal motion's, the cubic forces are 32% of the harmonic ones. The strongest bonds set that figure, which says little of a loosely held atom. Over all the modes, most of which carry little heat, the phonons' widths are on average 17.9% of their frequencies, and would be 4.6% without four-phonon scattering. Four-phonon collisions make 20% of the scattering of those that carry the heat.", "Half of the heat is carried by phonons below 53 cm⁻¹, and nine tenths below 159, in a spectrum that reaches 1668 and whose widest gap runs from 864 to 1285. Half is carried by free paths of over 8.0 nm, in modes that hold 0.97% of the heat capacity. Half is carried by phonons that are faster than 2.6 km/s, and half by those that live longer than 2.9 ps. These medians follow whichever modes still carry the heat, so more scattering can raise them.", "By frequency, 24% of the heat is carried below 40 cm⁻¹, and from there, in steps of 20 cm⁻¹, the shares are 29, 19, 6, 5, 4, 3, 2 and 3%, with 5% above 200. By branch, counted from the lowest at each wavevector, the first 6 carry 22, 31, 20, 2, 1 and 1%, and the other 60 together 22%.", "These are the 8 modes with the largest shares of the heat on this mesh of 375 wavevectors, each with its number of equivalent wavevectors, its frequency, speed and lifetime, and their joint share: branch 2 at q = (0, 1/5, 1/5), ×6, 34 cm⁻¹, 3.9 km/s, 11 ps, 5.2%; branch 3 at q = (1/5, 0, 0), ×6, 40 cm⁻¹, 4.5 km/s, 6.1 ps, 5.2%; branch 2 at q = (1/5, 0, 0), ×6, 26 cm⁻¹, 3.0 km/s, 11 ps, 4.3%; branch 2 at q = (1/5, 0, 1/5), ×6, 35 cm⁻¹, 3.9 km/s, 7.1 ps, 3.6%; branch 1 at q = (0, 1/5, 1/5), ×6, 26 cm⁻¹, 2.8 km/s, 11 ps, 2.9%; branch 1 at q = (1/5, 1/5, 1/5), ×12, 42 cm⁻¹, 3.4 km/s, 3.8 ps, 2.2%; branch 3 at q = (1/5, 0, 1/5), ×6, 41 cm⁻¹, 4.0 km/s, 4.0 ps, 2.1%; branch 3 at q = (0, 0, 1/5), ×2, 32 cm⁻¹, 5.2 km/s, 8.3 ps, 2.0%. The modes nearest Γ also stand for the longer waves that the mesh misses, so their shares, and those of the lowest frequencies, depend on the mesh. The four-phonon rates are sampled at random, so the lifetime and share of a mode that is scattered mostly that way can be far off.", "It would be 24% higher without four-phonon scattering, the same with one isotope of each element, and the same by relaxation times, which treat every collision as resisting the flow. Tunnelling between modes gives 30% of it, or 0.51 W/(m K), which is left out of the shares of the heat above. Our own correction for the longest sound waves, which phono3py's mesh samples poorly, gives 9% of the conductivity. In grains of 100 nm, whose walls scatter every phonon, it is 1.58 W/(m K), or 91% as much. That includes 0.51 W/(m K) of tunnelling, which was calculated again with the walls' scattering added to the modes' widths. Of the heat in those grains, tunnelling aside, half is carried below 61 cm⁻¹ and nine tenths below 168, and the lowest three branches carry 70%. With tunnelling, the conductivity within such a grain is 1.49 W/(m K) along a, 1.49 along b and 1.75 along c. Tunnelling isn't calculated again for the mean values without four-phonon scattering and with one isotope of each element, but is held at 0.51 W/(m K).", "By the fitted force constants, the lowest optical mode at Γ is 80 cm⁻¹, with 98% of its kinetic energy on Na (58% on Na1 and 41% on Na2); and the lowest mode of the waves that double the cell, at q = (0, 1/2, 1), is 53 cm⁻¹, with 58% of its kinetic energy on Ru and 39% on Na (29% on Na2 and 11% on Na1). A mode can be low because its atoms are heavy, so these shares needn't show which atom is held most loosely.", "At 600 K its phonons are strongly damped. Heat then also shifts their frequencies, which is left out, and can change the value by a third or more. The widths and the four-phonon share may be too high, and the conductivity too low, since the crystal has stiff bonds, with phonons up to 1668 cm⁻¹, and where such bonds swing, as in a molecular ion, this method can overstate four-phonon scattering. Hydrogen's zero-point motion is large, and its effect on the force constants is left out. In our test, r²SCAN gave LiH 1.5 times its measured conductivity, and NaH 3 times a pressed pellet's.", "A separate calculation of its harmonic spectrum, by frozen waves, found no imaginary mode at its own wavevectors."]}, "run_times": {"this_property": ["Drawing of randomly displaced supercells: 3 s on 4 vCPUs (AMD EPYC).", "r²SCAN single point, 68 runs: from 6 s (88 atoms, 4 k-points) to 23 s (110 atoms, 12 k-points) on 16 vCPUs (AMD EPYC), summing to 14 min.", "r²SCAN DFPT permittivity and Born charges with their ground state (22 atoms, 54 k-points, further k-points of its own for the field's response): 13 s on 16 vCPUs (AMD EPYC).", "phono3py and FourPhonon, phonon Boltzmann transport with three-phonon scattering and randomly sampled four-phonon processes, after a fit of force constants to given forces (22 atoms, 375 three-phonon q-points): 7.3 min on 16 vCPUs (Intel Xeon).", "Together these used 5.6 vCPU-hours."]}}